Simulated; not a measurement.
{"material": "amorphous Sr₀.₉Si₀.₁O₁.₁ on 4H-SiC", "family": "amorphous insulators on GaN and silicon carbide", "design": {"channel": "4H-SiC", "host": "Sr", "guest": "Si", "share": 0.1, "nitrogen": 0}, "what": "one periodic stack of amorphous Sr₀.₉Si₀.₁O₁.₁ and 4H-SiC(0001), with two interfaces", "formula": "Sr41C120H24O63Si125", "method": "Quenched from the melt with the learned potential PET-MAD, and partly relaxed in r²SCAN with the channel's inner planes held. The barriers use this stack's line-up, HSE06 edges for the channel, and dielectric-dependent PBE0 edges for the vibrating glass. The channel is two mirrored halves, whose backs are capped with hydrogen and face each other across a gap.", "check_against_measurements": {"summary": "Barriers for holes were compared with 18 photoemission values from three groups, mostly of simple oxides on GaN. A change of insulator within one group's values was 0.63 eV off, against 1.03 eV for predicting no change, but among the metal oxides alone it was hardly better than predicting no change. Barriers for electrons failed the same check (1.6 eV off, no better than no change), and oxynitrides, the interface's own dipole and the other properties are unchecked.", "properties": {"barrier for holes": {"bar": "missed, with an error in a change of 0.63 eV, where 0.5 was allowed and predicting no change gives 1.03", "least_change_taken_as_resolved": "0.65 eV"}}, "failed": {"barrier for electrons": "an error in a change of 1.63 eV, against a bar of 0.50 and 1.60 for predicting no change"}}, "caveats": ["The hybrid's gaps of these glasses can miss those of real films by about 2 eV either way. Silica's is 9.9 eV against a measured 8.9 (Afanas'ev and Stesmans, 2000), and MgO's barriers on GaN are 2.3 eV for holes and 0.1 for electrons, against a measured 1.2 and 2.8 (Supardan and colleagues, 2019)."], "caution": "Some of these results are doubtful; see the notes after them.", "quench_ps": 13.8, "barriers_ev": {"electrons": -0.219, "holes": 1.799}, "r2scan_gap_at_one_k_point_ev": 1.469, "largest_force_left_ev_angstrom": 0.298, "structure_from_learned_potential": {"lattice_angstrom": [[9.228, 5.328, 0.0], [-9.228, 5.328, 0.0], [0.0, 0.0, 51.756]], "sites_fractional": [["Si", 0.9954, 0.498, 0.5311], ["Si", 0.1719, 0.8338, 0.531], ["Si", 0.999, 0.9977, 0.532], ["Si", 0.1613, 0.3312, 0.5319], ["Si", 0.331, 0.6654, 0.522], ["Si", 0.3327, 0.1656, 0.5278], ["Si", 0.4987, 0.4991, 0.5315], ["Si", 0.6663, 0.8354, 0.5326], ["Si", 0.4994, 0.0029, 0.5272], ["Si", 0.664, 0.3332, 0.5271], ["Si", 0.8322, 0.6663, 0.5328], ["Si", 0.8301, 0.1699, 0.5309], ["C", 0.1636, 0.6645, 0.5173], ["C", 0.3323, 0.9996, 0.5162], ["C", 0.1651, 0.1667, 0.5185], ["C", 0.3312, 0.4975, 0.5181], ["C", 0.4998, 0.8342, 0.5179], ["C", 0.4974, 0.3348, 0.5166], ["C", 0.6654, 0.6678, 0.5193], ["C", 0.832, 0.0004, 0.519], ["C", 0.6655, 0.167, 0.5159], ["C", 0.8317, 0.501, 0.518], ["C", 0.001, 0.8314, 0.5191], ["C", 0.9991, 0.3341, 0.5181], ["Si", 0.1649, 0.666, 0.4803], ["Si", 0.3326, 0.0001, 0.4803], ["Si", 0.1654, 0.1662, 0.4815], ["Si", 0.3327, 0.4984, 0.4806], ["Si", 0.5013, 0.8343, 0.4803], ["Si", 0.4997, 0.3341, 0.4805], ["Si", 0.6675, 0.6673, 0.4821], ["Si", 0.8335, 0.9997, 0.482], ["Si", 0.6671, 0.1671, 0.4802], ["Si", 0.8332, 0.5006, 0.4813], ["Si", 0.9997, 0.833, 0.482], ["Si", 0.9996, 0.333, 0.4816], ["C", 0.1667, 0.5, 0.4688], ["C", 0.3333, 0.8333, 0.4688], ["C", 0.1667, 1.0, 0.4688], ["C", 0.3333, 0.3333, 0.4688], ["C", 0.5, 0.6667, 0.4688], ["C", 0.5, 0.1667, 0.4688], ["C", 0.6667, 0.5, 0.4688], ["C", 0.8333, 0.8333, 0.4688], ["C", 0.6667, 1.0, 0.4688], ["C", 0.8333, 0.3333, 0.4688], ["C", 0.0, 0.6667, 0.4688], ["C", 0.0, 0.1667, 0.4688], ["Si", 0.1667, 0.5, 0.4322], ["Si", 0.3333, 0.8333, 0.4322], ["Si", 0.1667, 1.0, 0.4322], ["Si", 0.3333, 0.3333, 0.4322], ["Si", 0.5, 0.6667, 0.4322], ["Si", 0.5, 0.1667, 0.4322], ["Si", 0.6667, 0.5, 0.4322], ["Si", 0.8333, 0.8333, 0.4322], ["Si", 0.6667, 1.0, 0.4322], ["Si", 0.8333, 0.3333, 0.4322], ["Si", 0.0, 0.6667, 0.4322], ["Si", 0.0, 0.1667, 0.4322], ["C", 0.1667, 0.6667, 0.42], ["C", 0.3333, 0.0, 0.42], ["C", 0.1667, 0.1667, 0.42], ["C", 0.3333, 0.5, 0.42], ["C", 0.5, 0.8333, 0.42], ["C", 0.5, 0.3333, 0.42], ["C", 0.6667, 0.6667, 0.42], ["C", 0.8333, 0.0, 0.42], ["C", 0.6667, 0.1667, 0.42], ["C", 0.8333, 0.5, 0.42], ["C", 0.0, 0.8333, 0.42], ["C", 0.0, 0.3333, 0.42], ["Si", 0.1667, 0.6667, 0.3835], ["Si", 0.3333, 0.0, 0.3835], ["Si", 0.1667, 0.1667, 0.3835], ["Si", 0.3333, 0.5, 0.3835], ["Si", 0.5, 0.8333, 0.3835], ["Si", 0.5, 0.3333, 0.3835], ["Si", 0.6667, 0.6667, 0.3835], ["Si", 0.8333, 0.0, 0.3835], ["Si", 0.6667, 0.1667, 0.3835], ["Si", 0.8333, 0.5, 0.3835], ["Si", 0.0, 0.8333, 0.3835], ["Si", 0.0, 0.3333, 0.3835], ["C", 1.0, 0.5, 0.3715], ["C", 0.1667, 0.8333, 0.3715], ["C", 0.0, 0.0, 0.3715], ["C", 0.1667, 0.3333, 0.3715], ["C", 0.3333, 0.6667, 0.3715], ["C", 0.3333, 0.1667, 0.3715], ["C", 0.5, 0.5, 0.3715], ["C", 0.6667, 0.8333, 0.3715], ["C", 0.5, 1.0, 0.3715], ["C", 0.6667, 0.3333, 0.3715], ["C", 0.8333, 0.6667, 0.3715], ["C", 0.8333, 0.1667, 0.3715], ["Si", 1.0, 0.5, 0.3349], ["Si", 0.1667, 0.8333, 0.3349], ["Si", 0.0, 0.0, 0.3349], ["Si", 0.1667, 0.3333, 0.3349], ["Si", 0.3333, 0.6667, 0.3349], ["Si", 0.3333, 0.1667, 0.3349], ["Si", 0.5, 0.5, 0.3349], ["Si", 0.6667, 0.8333, 0.3349], ["Si", 0.5, 1.0, 0.3349], ["Si", 0.6667, 0.3333, 0.3349], ["Si", 0.8333, 0.6667, 0.3349], ["Si", 0.8333, 0.1667, 0.3349], ["C", 0.1667, 0.6667, 0.3227], ["C", 0.3333, 0.0, 0.3227], ["C", 0.1667, 0.1667, 0.3227], ["C", 0.3333, 0.5, 0.3227], ["C", 0.5, 0.8333, 0.3227], ["C", 0.5, 0.3333, 0.3227], ["C", 0.6667, 0.6667, 0.3227], ["C", 0.8333, 0.0, 0.3227], ["C", 0.6667, 0.1667, 0.3227], ["C", 0.8333, 0.5, 0.3227], ["C", 0.0, 0.8333, 0.3227], ["C", 0.0, 0.3333, 0.3227], ["H", 0.1667, 0.6667, 0.302], ["H", 0.3333, 0.0, 0.302], ["H", 0.1667, 0.1667, 0.302], ["H", 0.3333, 0.5, 0.302], ["H", 0.5, 0.8333, 0.302], ["H", 0.5, 0.3333, 0.302], ["H", 0.6667, 0.6667, 0.302], ["H", 0.8333, 0.0, 0.302], ["H", 0.6667, 0.1667, 0.302], ["H", 0.8333, 0.5, 0.302], ["H", 0.0, 0.8333, 0.302], ["H", 0.0, 0.3333, 0.302], ["Si", 0.007, 0.5, 0.9993], ["Si", 0.1676, 0.8352, 0.9986], ["Si", 0.0006, 0.0023, 0.9983], ["Si", 0.166, 0.3312, 0.0099], ["Si", 0.334, 0.674, 0.9978], ["Si", 0.3389, 0.1734, 0.9989], ["Si", 0.4983, 0.4999, 0.9987], ["Si", 0.6668, 0.8349, 0.9976], ["Si", 0.5015, 0.0047, 0.0006], ["Si", 0.6702, 0.3365, 0.0002], ["Si", 0.8358, 0.6681, 0.998], ["Si", 0.8296, 0.1645, 0.0014], ["C", 0.1686, 0.6691, 0.0118], ["C", 0.3342, 0.0031, 0.0115], ["C", 0.1683, 0.1651, 0.0128], ["C", 0.332, 0.5031, 0.0118], ["C", 0.5011, 0.8359, 0.0112], ["C", 0.5041, 0.3377, 0.012], ["C", 0.6667, 0.6675, 0.0108], ["C", 0.8335, 0.0, 0.0116], ["C", 0.6671, 0.1694, 0.0134], ["C", 0.8382, 0.5019, 0.0112], ["C", 0.0005, 0.8358, 0.0111], ["C", 0.9976, 0.3303, 0.0131], ["Si", 0.1672, 0.668, 0.0481], ["Si", 0.3335, 0.0003, 0.0481], ["Si", 0.1668, 0.1647, 0.0495], ["Si", 0.3345, 0.5022, 0.0492], ["Si", 0.5, 0.8338, 0.048], ["Si", 0.5014, 0.3343, 0.0483], ["Si", 0.6673, 0.667, 0.0476], ["Si", 0.8327, 0.9988, 0.0482], ["Si", 0.666, 0.1667, 0.0492], ["Si", 0.8343, 0.5012, 0.048], ["Si", 0.9996, 0.8333, 0.0478], ["Si", 0.9984, 0.3329, 0.0499], ["C", 0.1667, 0.5, 0.0607], ["C", 0.3333, 0.8333, 0.0607], ["C", 0.1667, 1.0, 0.0607], ["C", 0.3333, 0.3333, 0.0607], ["C", 0.5, 0.6667, 0.0607], ["C", 0.5, 0.1667, 0.0607], ["C", 0.6667, 0.5, 0.0607], ["C", 0.8333, 0.8333, 0.0607], ["C", 0.6667, 1.0, 0.0607], ["C", 0.8333, 0.3333, 0.0607], ["C", 0.0, 0.6667, 0.0607], ["C", 0.0, 0.1667, 0.0607], ["Si", 0.1667, 0.5, 0.0973], ["Si", 0.3333, 0.8333, 0.0973], ["Si", 0.1667, 1.0, 0.0973], ["Si", 0.3333, 0.3333, 0.0973], ["Si", 0.5, 0.6667, 0.0973], ["Si", 0.5, 0.1667, 0.0973], ["Si", 0.6667, 0.5, 0.0973], ["Si", 0.8333, 0.8333, 0.0973], ["Si", 0.6667, 1.0, 0.0973], ["Si", 0.8333, 0.3333, 0.0973], ["Si", 0.0, 0.6667, 0.0973], ["Si", 0.0, 0.1667, 0.0973], ["C", 0.1667, 0.6667, 0.1095], ["C", 0.3333, 0.0, 0.1095], ["C", 0.1667, 0.1667, 0.1095], ["C", 0.3333, 0.5, 0.1095], ["C", 0.5, 0.8333, 0.1095], ["C", 0.5, 0.3333, 0.1095], ["C", 0.6667, 0.6667, 0.1095], ["C", 0.8333, 0.0, 0.1095], ["C", 0.6667, 0.1667, 0.1095], ["C", 0.8333, 0.5, 0.1095], ["C", 0.0, 0.8333, 0.1095], ["C", 0.0, 0.3333, 0.1095], ["Si", 0.1667, 0.6667, 0.146], ["Si", 0.3333, 0.0, 0.146], ["Si", 0.1667, 0.1667, 0.146], ["Si", 0.3333, 0.5, 0.146], ["Si", 0.5, 0.8333, 0.146], ["Si", 0.5, 0.3333, 0.146], ["Si", 0.6667, 0.6667, 0.146], ["Si", 0.8333, 0.0, 0.146], ["Si", 0.6667, 0.1667, 0.146], ["Si", 0.8333, 0.5, 0.146], ["Si", 0.0, 0.8333, 0.146], ["Si", 0.0, 0.3333, 0.146], ["C", 1.0, 0.5, 0.158], ["C", 0.1667, 0.8333, 0.158], ["C", 0.0, 0.0, 0.158], ["C", 0.1667, 0.3333, 0.158], ["C", 0.3333, 0.6667, 0.158], ["C", 0.3333, 0.1667, 0.158], ["C", 0.5, 0.5, 0.158], ["C", 0.6667, 0.8333, 0.158], ["C", 0.5, 1.0, 0.158], ["C", 0.6667, 0.3333, 0.158], ["C", 0.8333, 0.6667, 0.158], ["C", 0.8333, 0.1667, 0.158], ["Si", 1.0, 0.5, 0.1946], ["Si", 0.1667, 0.8333, 0.1946], ["Si", 0.0, 0.0, 0.1946], ["Si", 0.1667, 0.3333, 0.1946], ["Si", 0.3333, 0.6667, 0.1946], ["Si", 0.3333, 0.1667, 0.1946], ["Si", 0.5, 0.5, 0.1946], ["Si", 0.6667, 0.8333, 0.1946], ["Si", 0.5, 1.0, 0.1946], ["Si", 0.6667, 0.3333, 0.1946], ["Si", 0.8333, 0.6667, 0.1946], ["Si", 0.8333, 0.1667, 0.1946], ["C", 0.1667, 0.6667, 0.2068], ["C", 0.3333, 0.0, 0.2068], ["C", 0.1667, 0.1667, 0.2068], ["C", 0.3333, 0.5, 0.2068], ["C", 0.5, 0.8333, 0.2068], ["C", 0.5, 0.3333, 0.2068], ["C", 0.6667, 0.6667, 0.2068], ["C", 0.8333, 0.0, 0.2068], ["C", 0.6667, 0.1667, 0.2068], ["C", 0.8333, 0.5, 0.2068], ["C", 0.0, 0.8333, 0.2068], ["C", 0.0, 0.3333, 0.2068], ["H", 0.1667, 0.6667, 0.2275], ["H", 0.3333, 0.0, 0.2275], ["H", 0.1667, 0.1667, 0.2275], ["H", 0.3333, 0.5, 0.2275], ["H", 0.5, 0.8333, 0.2275], ["H", 0.5, 0.3333, 0.2275], ["H", 0.6667, 0.6667, 0.2275], ["H", 0.8333, 0.0, 0.2275], ["H", 0.6667, 0.1667, 0.2275], ["H", 0.8333, 0.5, 0.2275], ["H", 0.0, 0.8333, 0.2275], ["H", 0.0, 0.3333, 0.2275], ["O", 0.6851, 0.3059, 0.6671], ["O", 0.3517, 0.2057, 0.7643], ["Sr", 0.5842, 0.9608, 0.7548], ["Sr", 0.961, 0.4123, 0.6582], ["O", 0.7778, 0.2235, 0.765], ["Sr", 0.5646, 0.2569, 0.7859], ["O", 0.0112, 0.0228, 0.9674], ["Sr", 0.5619, 0.6632, 0.7975], ["O", 0.0427, 0.7067, 0.7467], ["O", 0.087, 0.2883, 0.8687], ["Sr", 0.4522, 0.6534, 0.6504], ["Sr", 0.1353, 0.2024, 0.7669], ["O", 0.466, 0.9969, 0.7953], ["O", 0.9942, 0.5085, 0.5619], ["O", 0.6755, 0.3195, 0.9681], ["O", 0.8121, 0.1701, 0.9697], ["Sr", 0.4775, 0.4697, 0.739], ["O", 0.4428, 0.9699, 0.6542], ["O", 0.6501, 0.8402, 0.5638], ["Sr", 0.8455, 0.2801, 0.8814], ["O", 0.5819, 0.7263, 0.7512], ["O", 0.6691, 0.8262, 0.9103], ["O", 0.1352, 0.8274, 0.9079], ["O", 0.2832, 0.4208, 0.9062], ["O", 0.0725, 0.6089, 0.8749], ["Sr", 0.0458, 0.8367, 0.5911], ["O", 0.0373, 0.1027, 0.8146], ["Sr", 0.0975, 0.9175, 0.7127], ["Sr", 0.4766, 0.854, 0.9312], ["Sr", 0.4896, 0.8958, 0.6005], ["O", 0.674, 0.1476, 0.9261], ["O", 0.3371, 0.1889, 0.9686], ["O", 0.2008, 0.8326, 0.5613], ["Sr", 0.2807, 0.5557, 0.867], ["O", 0.307, 0.681, 0.6183], ["O", 0.6804, 0.8789, 0.6258], ["O", 0.5181, 0.5584, 0.6925], ["Sr", 0.4189, 0.1833, 0.6438], ["Sr", 0.6951, 0.8035, 0.706], ["Sr", 0.0117, 0.6377, 0.9405], ["O", 0.9258, 0.2864, 0.6183], ["Sr", 0.8776, 0.0712, 0.5923], ["Sr", 0.4515, 0.9252, 0.839], ["O", 0.0093, 0.8461, 0.7991], ["Sr", 0.2294, 0.6501, 0.7238], ["Si", 0.1899, 0.7802, 0.8826], ["O", 0.6396, 0.3127, 0.5589], ["O", 0.7813, 0.8899, 0.7994], ["Sr", 0.8567, 0.034, 0.9347], ["Sr", 0.6499, 0.6442, 0.9396], ["Sr", 0.8365, 0.1809, 0.8121], ["Sr", 0.8476, 0.7729, 0.7606], ["Sr", 0.1985, 0.7659, 0.6492], ["Sr", 0.7214, 0.5521, 0.661], ["Sr", 0.225, 0.4264, 0.9517], ["Sr", 0.2436, 0.3569, 0.6897], ["Sr", 0.6429, 0.6571, 0.5926], ["O", 0.6689, 0.8422, 0.9664], ["Sr", 0.1246, 0.0654, 0.8594], ["O", 0.6698, 0.0143, 0.7056], ["Si", 0.5034, 0.1644, 0.5706], ["O", 0.1657, 0.3353, 0.5632], ["O", 0.5248, 0.0314, 0.9685], ["O", 0.255, 0.1204, 0.6836], ["Sr", 0.3103, 0.2906, 0.5937], ["O", 0.2042, 0.8793, 0.8567], ["O", 0.356, 0.1609, 0.56], ["O", 0.0043, 0.9975, 0.5631], ["O", 0.503, 0.0216, 0.5591], ["Sr", 0.9753, 0.6646, 0.8354], ["O", 0.4993, 0.471, 0.628], ["Si", 0.9317, 0.9267, 0.8136], ["O", 0.5195, 0.1699, 0.601], ["O", 0.3576, 0.9102, 0.7322], ["Sr", 0.8934, 0.4864, 0.7714], ["O", 0.2043, 0.5865, 0.6782], ["O", 0.9412, 0.6071, 0.6281], ["O", 0.476, 0.7036, 0.8383], ["O", 0.3377, 0.6734, 0.9665], ["O", 0.8377, 0.661, 0.9666], ["O", 0.4833, 0.4855, 0.5624], ["O", 0.3483, 0.7927, 0.8873], ["Sr", 0.6888, 0.854, 0.8651], ["O", 0.9003, 0.8621, 0.8436], ["Sr", 0.1983, 0.0251, 0.9383], ["Sr", 0.2464, 0.932, 0.7711], ["O", 0.169, 0.0633, 0.6201], ["O", 0.0041, 0.2904, 0.9173], ["O", 0.1694, 0.8334, 0.9675], ["O", 0.9684, 0.0081, 0.739], ["Sr", 0.9019, 0.1852, 0.7218], ["Si", 0.1249, 0.2815, 0.8992], ["Si", 0.6719, 0.1755, 0.9562], ["O", 0.7064, 0.0825, 0.8531], ["O", 0.4732, 0.4944, 0.9681], ["O", 0.0259, 0.4797, 0.9691], ["O", 0.8178, 0.1839, 0.5614], ["O", 0.8965, 0.8028, 0.6833], ["Sr", 0.8035, 0.4005, 0.5959], ["O", 0.9835, 0.2142, 0.6778], ["Sr", 0.1326, 0.4872, 0.594], ["O", 0.8942, 0.4317, 0.8167], ["Sr", 0.0221, 0.0279, 0.6571], ["Sr", 0.7095, 0.0829, 0.6561], ["Sr", 0.4826, 0.0811, 0.698], ["O", 0.6724, 0.5171, 0.7754], ["O", 0.1094, 0.1229, 0.9045], ["O", 0.2074, 0.4006, 0.7355], ["O", 0.8278, 0.6615, 0.5642]]}, "structure_after_r2scan": {"lattice_angstrom": [[9.228, 5.328, 0.0], [-9.228, 5.328, 0.0], [0.0, 0.0, 51.756]], "sites_fractional": [["Si", 0.9949, 0.495, 0.5298], ["Si", 0.1708, 0.8303, 0.5308], ["Si", 0.9984, 0.9961, 0.5314], ["Si", 0.1616, 0.329, 0.5314], ["Si", 0.3312, 0.6652, 0.5219], ["Si", 0.3327, 0.1645, 0.5282], ["Si", 0.4993, 0.499, 0.5312], ["Si", 0.6647, 0.832, 0.5318], ["Si", 0.4985, 0.0019, 0.5273], ["Si", 0.6638, 0.3315, 0.5275], ["Si", 0.8333, 0.6648, 0.5322], ["Si", 0.8282, 0.165, 0.5314], ["C", 0.1632, 0.6626, 0.5167], ["C", 0.3312, 0.9982, 0.5165], ["C", 0.1655, 0.1652, 0.5184], ["C", 0.3313, 0.497, 0.5181], ["C", 0.4994, 0.8339, 0.5175], ["C", 0.4975, 0.3335, 0.5169], ["C", 0.666, 0.666, 0.5189], ["C", 0.831, 0.9981, 0.5188], ["C", 0.6655, 0.1659, 0.5163], ["C", 0.8307, 0.4988, 0.5177], ["C", 0.0011, 0.8302, 0.5188], ["C", 0.9974, 0.3298, 0.518], ["Si", 0.1651, 0.6657, 0.4801], ["Si", 0.3323, 0.9999, 0.4805], ["Si", 0.1657, 0.166, 0.4815], ["Si", 0.3327, 0.4986, 0.4805], ["Si", 0.501, 0.8342, 0.4801], ["Si", 0.4999, 0.3339, 0.4808], ["Si", 0.6676, 0.6669, 0.482], ["Si", 0.8332, 0.9994, 0.482], ["Si", 0.6671, 0.167, 0.4805], ["Si", 0.8325, 0.4998, 0.4812], ["Si", 0.9999, 0.8328, 0.482], ["Si", 0.999, 0.3317, 0.4816], ["C", 0.1667, 0.5, 0.4688], ["C", 0.3333, 0.8333, 0.4688], ["C", 0.1667, 1.0, 0.4688], ["C", 0.3333, 0.3333, 0.4688], ["C", 0.5, 0.6667, 0.4688], ["C", 0.5, 0.1667, 0.4688], ["C", 0.6667, 0.5, 0.4688], ["C", 0.8333, 0.8333, 0.4688], ["C", 0.6667, 1.0, 0.4688], ["C", 0.8333, 0.3333, 0.4688], ["C", 0.0, 0.6667, 0.4688], ["C", 0.0, 0.1667, 0.4688], ["Si", 0.1667, 0.5, 0.4322], ["Si", 0.3333, 0.8333, 0.4322], ["Si", 0.1667, 1.0, 0.4322], ["Si", 0.3333, 0.3333, 0.4322], ["Si", 0.5, 0.6667, 0.4322], ["Si", 0.5, 0.1667, 0.4322], ["Si", 0.6667, 0.5, 0.4322], ["Si", 0.8333, 0.8333, 0.4322], ["Si", 0.6667, 1.0, 0.4322], ["Si", 0.8333, 0.3333, 0.4322], ["Si", 0.0, 0.6667, 0.4322], ["Si", 0.0, 0.1667, 0.4322], ["C", 0.1667, 0.6667, 0.42], ["C", 0.3333, 0.0, 0.42], ["C", 0.1667, 0.1667, 0.42], ["C", 0.3333, 0.5, 0.42], ["C", 0.5, 0.8333, 0.42], ["C", 0.5, 0.3333, 0.42], ["C", 0.6667, 0.6667, 0.42], ["C", 0.8333, 0.0, 0.42], ["C", 0.6667, 0.1667, 0.42], ["C", 0.8333, 0.5, 0.42], ["C", 0.0, 0.8333, 0.42], ["C", 0.0, 0.3333, 0.42], ["Si", 0.1667, 0.6667, 0.3835], ["Si", 0.3333, 0.0, 0.3835], ["Si", 0.1667, 0.1667, 0.3835], ["Si", 0.3333, 0.5, 0.3835], ["Si", 0.5, 0.8333, 0.3835], ["Si", 0.5, 0.3333, 0.3835], ["Si", 0.6667, 0.6667, 0.3835], ["Si", 0.8333, 0.0, 0.3835], ["Si", 0.6667, 0.1667, 0.3835], ["Si", 0.8333, 0.5, 0.3835], ["Si", 0.0, 0.8333, 0.3835], ["Si", 0.0, 0.3333, 0.3835], ["C", 1.0, 0.5, 0.3715], ["C", 0.1667, 0.8333, 0.3715], ["C", 0.0, 0.0, 0.3715], ["C", 0.1667, 0.3333, 0.3715], ["C", 0.3333, 0.6667, 0.3715], ["C", 0.3333, 0.1667, 0.3715], ["C", 0.5, 0.5, 0.3715], ["C", 0.6667, 0.8333, 0.3715], ["C", 0.5, 1.0, 0.3715], ["C", 0.6667, 0.3333, 0.3715], ["C", 0.8333, 0.6667, 0.3715], ["C", 0.8333, 0.1667, 0.3715], ["Si", 1.0, 0.5, 0.3349], ["Si", 0.1667, 0.8333, 0.3349], ["Si", 0.0, 0.0, 0.3349], ["Si", 0.1667, 0.3333, 0.3349], ["Si", 0.3333, 0.6667, 0.3349], ["Si", 0.3333, 0.1667, 0.3349], ["Si", 0.5, 0.5, 0.3349], ["Si", 0.6667, 0.8333, 0.3349], ["Si", 0.5, 1.0, 0.3349], ["Si", 0.6667, 0.3333, 0.3349], ["Si", 0.8333, 0.6667, 0.3349], ["Si", 0.8333, 0.1667, 0.3349], ["C", 0.1667, 0.6667, 0.3227], ["C", 0.3333, 0.0, 0.3227], ["C", 0.1667, 0.1667, 0.3227], ["C", 0.3333, 0.5, 0.3227], ["C", 0.5, 0.8333, 0.3227], ["C", 0.5, 0.3333, 0.3227], ["C", 0.6667, 0.6667, 0.3227], ["C", 0.8333, 0.0, 0.3227], ["C", 0.6667, 0.1667, 0.3227], ["C", 0.8333, 0.5, 0.3227], ["C", 0.0, 0.8333, 0.3227], ["C", 0.0, 0.3333, 0.3227], ["H", 0.1667, 0.6667, 0.302], ["H", 0.3333, 0.0, 0.302], ["H", 0.1667, 0.1667, 0.302], ["H", 0.3333, 0.5, 0.302], ["H", 0.5, 0.8333, 0.302], ["H", 0.5, 0.3333, 0.302], ["H", 0.6667, 0.6667, 0.302], ["H", 0.8333, 0.0, 0.302], ["H", 0.6667, 0.1667, 0.302], ["H", 0.8333, 0.5, 0.302], ["H", 0.0, 0.8333, 0.302], ["H", 0.0, 0.3333, 0.302], ["Si", 0.0064, 0.4981, 0.9993], ["Si", 0.1676, 0.8341, 0.9988], ["Si", 0.0007, 0.0014, 0.9987], ["Si", 0.1656, 0.3304, 0.0097], ["Si", 0.3327, 0.6712, 0.9976], ["Si", 0.3379, 0.1728, 0.999], ["Si", 0.4978, 0.498, 0.9989], ["Si", 0.6664, 0.8337, 0.9979], ["Si", 0.5006, 0.003, 0.0005], ["Si", 0.6692, 0.3349, 0.0001], ["Si", 0.8367, 0.6669, 0.998], ["Si", 0.8293, 0.1634, 0.0015], ["C", 0.1681, 0.6677, 0.0118], ["C", 0.334, 0.0024, 0.0114], ["C", 0.1678, 0.1647, 0.0129], ["C", 0.332, 0.502, 0.0118], ["C", 0.5002, 0.8345, 0.011], ["C", 0.5039, 0.3363, 0.012], ["C", 0.667, 0.6664, 0.0106], ["C", 0.8331, 0.9991, 0.0116], ["C", 0.6663, 0.1679, 0.0132], ["C", 0.8376, 0.5002, 0.011], ["C", 0.0006, 0.8347, 0.0112], ["C", 0.9972, 0.3291, 0.0132], ["Si", 0.1671, 0.6676, 0.048], ["Si", 0.3336, 0.0003, 0.0481], ["Si", 0.1666, 0.1648, 0.0496], ["Si", 0.3341, 0.5017, 0.0492], ["Si", 0.4995, 0.8335, 0.0479], ["Si", 0.5016, 0.334, 0.0483], ["Si", 0.6674, 0.6666, 0.0476], ["Si", 0.8326, 0.9986, 0.0482], ["Si", 0.6659, 0.1664, 0.0491], ["Si", 0.8342, 0.5008, 0.0479], ["Si", 0.9994, 0.833, 0.0478], ["Si", 0.9983, 0.3325, 0.0499], ["C", 0.1667, 0.5, 0.0607], ["C", 0.3333, 0.8333, 0.0607], ["C", 0.1667, 1.0, 0.0607], ["C", 0.3333, 0.3333, 0.0607], ["C", 0.5, 0.6667, 0.0607], ["C", 0.5, 0.1667, 0.0607], ["C", 0.6667, 0.5, 0.0607], ["C", 0.8333, 0.8333, 0.0607], ["C", 0.6667, 1.0, 0.0607], ["C", 0.8333, 0.3333, 0.0607], ["C", 0.0, 0.6667, 0.0607], ["C", 0.0, 0.1667, 0.0607], ["Si", 0.1667, 0.5, 0.0973], ["Si", 0.3333, 0.8333, 0.0973], ["Si", 0.1667, 1.0, 0.0973], ["Si", 0.3333, 0.3333, 0.0973], ["Si", 0.5, 0.6667, 0.0973], ["Si", 0.5, 0.1667, 0.0973], ["Si", 0.6667, 0.5, 0.0973], ["Si", 0.8333, 0.8333, 0.0973], ["Si", 0.6667, 1.0, 0.0973], ["Si", 0.8333, 0.3333, 0.0973], ["Si", 0.0, 0.6667, 0.0973], ["Si", 0.0, 0.1667, 0.0973], ["C", 0.1667, 0.6667, 0.1095], ["C", 0.3333, 0.0, 0.1095], ["C", 0.1667, 0.1667, 0.1095], ["C", 0.3333, 0.5, 0.1095], ["C", 0.5, 0.8333, 0.1095], ["C", 0.5, 0.3333, 0.1095], ["C", 0.6667, 0.6667, 0.1095], ["C", 0.8333, 0.0, 0.1095], ["C", 0.6667, 0.1667, 0.1095], ["C", 0.8333, 0.5, 0.1095], ["C", 0.0, 0.8333, 0.1095], ["C", 0.0, 0.3333, 0.1095], ["Si", 0.1667, 0.6667, 0.146], ["Si", 0.3333, 0.0, 0.146], ["Si", 0.1667, 0.1667, 0.146], ["Si", 0.3333, 0.5, 0.146], ["Si", 0.5, 0.8333, 0.146], ["Si", 0.5, 0.3333, 0.146], ["Si", 0.6667, 0.6667, 0.146], ["Si", 0.8333, 0.0, 0.146], ["Si", 0.6667, 0.1667, 0.146], ["Si", 0.8333, 0.5, 0.146], ["Si", 0.0, 0.8333, 0.146], ["Si", 0.0, 0.3333, 0.146], ["C", 1.0, 0.5, 0.158], ["C", 0.1667, 0.8333, 0.158], ["C", 0.0, 0.0, 0.158], ["C", 0.1667, 0.3333, 0.158], ["C", 0.3333, 0.6667, 0.158], ["C", 0.3333, 0.1667, 0.158], ["C", 0.5, 0.5, 0.158], ["C", 0.6667, 0.8333, 0.158], ["C", 0.5, 1.0, 0.158], ["C", 0.6667, 0.3333, 0.158], ["C", 0.8333, 0.6667, 0.158], ["C", 0.8333, 0.1667, 0.158], ["Si", 1.0, 0.5, 0.1946], ["Si", 0.1667, 0.8333, 0.1946], ["Si", 0.0, 0.0, 0.1946], ["Si", 0.1667, 0.3333, 0.1946], ["Si", 0.3333, 0.6667, 0.1946], ["Si", 0.3333, 0.1667, 0.1946], ["Si", 0.5, 0.5, 0.1946], ["Si", 0.6667, 0.8333, 0.1946], ["Si", 0.5, 1.0, 0.1946], ["Si", 0.6667, 0.3333, 0.1946], ["Si", 0.8333, 0.6667, 0.1946], ["Si", 0.8333, 0.1667, 0.1946], ["C", 0.1667, 0.6667, 0.2068], ["C", 0.3333, 0.0, 0.2068], ["C", 0.1667, 0.1667, 0.2068], ["C", 0.3333, 0.5, 0.2068], ["C", 0.5, 0.8333, 0.2068], ["C", 0.5, 0.3333, 0.2068], ["C", 0.6667, 0.6667, 0.2068], ["C", 0.8333, 0.0, 0.2068], ["C", 0.6667, 0.1667, 0.2068], ["C", 0.8333, 0.5, 0.2068], ["C", 0.0, 0.8333, 0.2068], ["C", 0.0, 0.3333, 0.2068], ["H", 0.1667, 0.6667, 0.2275], ["H", 0.3333, 0.0, 0.2275], ["H", 0.1667, 0.1667, 0.2275], ["H", 0.3333, 0.5, 0.2275], ["H", 0.5, 0.8333, 0.2275], ["H", 0.5, 0.3333, 0.2275], ["H", 0.6667, 0.6667, 0.2275], ["H", 0.8333, 0.0, 0.2275], ["H", 0.6667, 0.1667, 0.2275], ["H", 0.8333, 0.5, 0.2275], ["H", 0.0, 0.8333, 0.2275], ["H", 0.0, 0.3333, 0.2275], ["O", 0.7095, 0.3124, 0.6624], ["O", 0.3466, 0.1761, 0.7615], ["Sr", 0.5834, 0.9366, 0.7567], ["Sr", 0.9793, 0.4109, 0.6557], ["O", 0.7734, 0.205, 0.7664], ["Sr", 0.5576, 0.2277, 0.7844], ["O", 0.013, 0.0218, 0.9677], ["Sr", 0.5625, 0.6389, 0.7984], ["O", 0.0306, 0.6838, 0.7445], ["O", 0.0769, 0.2674, 0.8689], ["Sr", 0.4397, 0.6243, 0.6518], ["Sr", 0.1295, 0.1735, 0.7666], ["O", 0.4554, 0.972, 0.7949], ["O", 0.9965, 0.5044, 0.5605], ["O", 0.6733, 0.3166, 0.9677], ["O", 0.8106, 0.167, 0.9695], ["Sr", 0.4659, 0.4468, 0.739], ["O", 0.4436, 0.9746, 0.659], ["O", 0.6404, 0.8278, 0.5628], ["Sr", 0.8343, 0.2564, 0.8837], ["O", 0.5785, 0.7014, 0.752], ["O", 0.6689, 0.8197, 0.9104], ["O", 0.1596, 0.8298, 0.9088], ["O", 0.2799, 0.3976, 0.9056], ["O", 0.073, 0.6002, 0.877], ["Sr", 0.0509, 0.8483, 0.5907], ["O", 0.0381, 0.0798, 0.8146], ["Sr", 0.0792, 0.8954, 0.7102], ["Sr", 0.4746, 0.8473, 0.9318], ["Sr", 0.5627, 0.9295, 0.5981], ["O", 0.6732, 0.1463, 0.9259], ["O", 0.3349, 0.1908, 0.9687], ["O", 0.196, 0.8201, 0.5611], ["Sr", 0.2733, 0.5354, 0.8673], ["O", 0.3663, 0.7148, 0.6161], ["O", 0.7579, 0.941, 0.6262], ["O", 0.4968, 0.5366, 0.6939], ["Sr", 0.4246, 0.1814, 0.6451], ["Sr", 0.6775, 0.7832, 0.7067], ["Sr", 0.0188, 0.6373, 0.941], ["O", 0.0056, 0.3593, 0.6133], ["Sr", 0.9523, 0.1353, 0.5927], ["Sr", 0.449, 0.9048, 0.8388], ["O", 0.0023, 0.8206, 0.7988], ["Sr", 0.2215, 0.6258, 0.7218], ["Si", 0.1984, 0.771, 0.8831], ["O", 0.6414, 0.3115, 0.5596], ["O", 0.7789, 0.8705, 0.7991], ["Sr", 0.8551, 0.0251, 0.9359], ["Sr", 0.651, 0.6418, 0.9409], ["Sr", 0.8476, 0.1712, 0.8141], ["Sr", 0.8404, 0.7491, 0.7602], ["Sr", 0.224, 0.7708, 0.6449], ["Sr", 0.7395, 0.5531, 0.6579], ["Sr", 0.2251, 0.416, 0.9518], ["Sr", 0.2331, 0.3206, 0.6902], ["Sr", 0.6557, 0.6617, 0.5916], ["O", 0.6677, 0.8399, 0.9665], ["Sr", 0.1173, 0.0424, 0.8604], ["O", 0.6653, 0.0035, 0.708], ["Si", 0.5039, 0.1633, 0.5714], ["O", 0.1681, 0.3334, 0.5629], ["O", 0.5235, 0.0288, 0.9682], ["O", 0.2618, 0.1088, 0.6866], ["Sr", 0.3269, 0.3055, 0.5944], ["O", 0.2069, 0.8651, 0.8569], ["O", 0.3573, 0.1618, 0.5606], ["O", 0.004, 0.9965, 0.5624], ["O", 0.5006, 0.0205, 0.5592], ["Sr", 0.9784, 0.6495, 0.8366], ["O", 0.5154, 0.4763, 0.6278], ["Si", 0.928, 0.9041, 0.8136], ["O", 0.5191, 0.1652, 0.6018], ["O", 0.3562, 0.8758, 0.7339], ["Sr", 0.8915, 0.4683, 0.7722], ["O", 0.2126, 0.5851, 0.6752], ["O", 0.9539, 0.6374, 0.6266], ["O", 0.4705, 0.68, 0.838], ["O", 0.3346, 0.6667, 0.9662], ["O", 0.8417, 0.6605, 0.9666], ["O", 0.486, 0.4908, 0.5624], ["O", 0.3548, 0.7773, 0.8861], ["Sr", 0.6825, 0.8362, 0.8655], ["O", 0.8944, 0.8395, 0.8435], ["Sr", 0.1993, 0.0215, 0.9393], ["Sr", 0.2364, 0.9019, 0.7702], ["O", 0.1701, 0.0823, 0.6201], ["O", 0.003, 0.2789, 0.9177], ["O", 0.1713, 0.8322, 0.9677], ["O", 0.96, 0.9851, 0.7385], ["Sr", 0.9, 0.1712, 0.7226], ["Si", 0.118, 0.2622, 0.8994], ["Si", 0.6711, 0.1729, 0.9563], ["O", 0.703, 0.0673, 0.8528], ["O", 0.4723, 0.4914, 0.9683], ["O", 0.025, 0.4754, 0.9691], ["O", 0.8122, 0.1682, 0.5623], ["O", 0.8743, 0.7894, 0.6828], ["Sr", 0.8307, 0.4202, 0.5944], ["O", 0.9761, 0.2006, 0.6774], ["Sr", 0.1922, 0.5485, 0.5859], ["O", 0.9095, 0.4235, 0.8168], ["Sr", 0.9827, 0.9997, 0.6528], ["Sr", 0.7033, 0.0783, 0.661], ["Sr", 0.463, 0.0604, 0.7026], ["O", 0.6653, 0.4911, 0.7762], ["O", 0.0963, 0.1012, 0.9046], ["O", 0.1926, 0.3725, 0.7356], ["O", 0.8327, 0.6597, 0.5637]]}, "definitions": "The barrier for holes is the channel's valence edge less the insulator's, and that for electrons is the insulator's conduction edge less the channel's. By our own rule, the glass's valence edge passes over one filled level for every 20 anions, which in oxides usually puts it 0.2 to 0.7 eV under the highest, and with nitrogen can put it further. Its conduction edge passes over up to as many empty levels that are spread over fewer than ten atoms.", "notes_on_the_results": {"known_limit": "Against 12 measured cases on GaN and SiC, ten of this method's conduction edges were within about 0.8 eV, as often high as low. MgO's was about 3 eV too low, and that of an oxide of Al and Ti 1.5 eV too high. So a change in the barrier for electrons between insulators was no better than predicting none. "}, "run_times": ["r²SCAN and HSE06 on the channel's crystal (8 atoms): 8 s on 16 vCPUs (Intel Xeon).", "melt, quench and vibrations of the glass with PET-MAD, 6 runs (103 atoms): 1,619 to 1,664 s each on 4 vCPUs (AMD EPYC).", "r²SCAN relaxation of the glass in the DFT code, 6 runs (103 atoms): 164 to 720 s each on 16 vCPUs (AMD EPYC, Intel Xeon).", "levels of the glass in the DFT code, once with HSE06 and twice with dielectric-dependent PBE0, 6 runs (103 atoms): 266 to 634 s each on 16 vCPUs (AMD EPYC, Intel Xeon).", "melt and quench of the insulator on the channel with PET-MAD, 10 runs (277 atoms): 716 to 1,211 s each on 16 vCPUs (AMD EPYC).", "r²SCAN relaxation of the stack in the DFT code, 10 runs (373 atoms): 279 to 687 s each on 16 vCPUs (AMD EPYC, Intel Xeon)."]}